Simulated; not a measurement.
{"formula": "Li2CrTc3O8", "space_group": "R3m", "property": "magnetic ground state among collinear orders", "method": {"name": "r²SCAN+U (U = 1 eV on Cr)", "program": "dft", "known_error": "On oxides and halides with a U in our tests, it told rightly whether a magnet has a net moment or is an antiferromagnet in 158 of 184, missed measured ordered moments by 0.3 μB on average, and gave an order to 10 of 11 that really have none. Its competing phases and elements may have used any of our builds. Put on one zero, their energies agreed within 0.13 meV per atom in nine of ten, but about one magnetic run in fifty ended in another state."}, "notes": ["The moments are spins alone, and a site's is that within a sphere whose radius is about 0.4 of its atom's shortest bond. That holds only a third to three quarters of a 4d or 5d ion's spin.", "A label such as O4 counts that element's sites, in the structure's order."], "caution": "Some of these results are doubtful; see the notes after them.", "structure": {"cell": {"a": 5.671, "c": 15.478}, "sites": [["Li", "3a", 0, 0, 0], ["Li", "3a", 0, 0, 0.2522], ["Cr", "3a", 0, 0, 0.6112], ["Tc", "9b", 0.1865, 0.8135, 0.4545], ["O", "3a", 0, 0, 0.3908], ["O", "3a", 0, 0, 0.8772], ["O", "9b", 0.1513, 0.8487, 0.6978], ["O", "9b", 0.178, 0.822, 0.1964]], "relaxed_in": "r²SCAN+U (U = 1 eV on Cr)", "starting_structure": "a guess, made by putting other elements into another crystal's structure, and relaxing or resizing it with learned potentials"}, "values": {"magnetic_order": "ferromagnetic", "kind_of_order_is_decided_in_this_method": true, "net_moment_μB_per_formula_unit": 5.0, "magnetisation_T": 0.41, "site_moments_μB": {"Cr": 2.46, "Tc": 0.44, "O4": 0.05}, "list_of_orders": [{"order": "parallel spins", "energy_meV_per_magnetic_atom": 0}, {"order": "spins opposed in none of the Cr–Tc pairs at 3.04 Å and half at 3.09 Å", "energy_meV_per_magnetic_atom": 5.2}, {"order": "spins opposed in all of the Cr–Tc pairs at 3.04 Å and none at 3.09 Å", "energy_meV_per_magnetic_atom": 7.8}, {"order": "spins opposed in none of the Cr–Tc pairs at 3.04 Å and all at 3.09 Å", "energy_meV_per_magnetic_atom": 10.4}, {"order": "Cr opposed to Tc (spins opposed in all of the Cr–Tc pairs at 3.04 Å and all at 3.09 Å)", "energy_meV_per_magnetic_atom": 19.4}]}, "ground_state": {"method": "r²SCAN+U", "program": "dft", "energy_above_hull_meV_per_atom": 0}, "notes_on_the_results": {"notes": ["By their coarse meshes of k-points, the list's energies can be several meV off.", "The crystal's relaxation began in space group Cm with 14 atoms in the primitive cell, and ended within 0.03 Å of the higher symmetry of space group R3m.", "This is the lowest state found from 11 collinear starts. The list's distances and energies, per Cr or Tc atom, are from rougher runs with fewer k-points, on the structure relaxed from parallel spins. An order that turns over less often, as with two layers up and two down, or unevenly, as with one spin in four, lies closer to parallel spins, at +5.2 meV per Cr or Tc atom in the rougher runs, but isn't counted as the best other state. The list leaves out further states, from +13.6 up.", "The electrons with a U may settle in several states, and this is the lowest that a search found in this cell.", "The crystal has moments on Tc, which has no U, and in our tests on such compounds so narrow a gap in r²SCAN+U was typically a seventh of HSE06's."]}}